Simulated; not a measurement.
{"formula": "Cd0.5Zn0.5Se", "space_group": "P6_3mc", "property": "random alloy", "of": {"alloy": "Cd1-xZnxSe", "x": 0.5}, "method": {"name": "r²SCAN+rVV10 on a special quasirandom cell of 88 atoms, at 0 K and without the entropy of mixing; the gap is HSE06's without spin–orbit coupling, self-consistent on one k-point, plus what a dense mesh adds in the end members, and with degenerate band edges averaged", "program": "The DFT code, and icet 4.0 for the arrangement", "known_error": "In our tests on 14 alloys of tetrahedral semiconductors, the gap (with spin–orbit coupling, where that was calculated) was on average 0.2 eV narrower than the measured one (mostly at low temperature); outside the nitrides the bowing was on average 0.1 eV off, and usually too small; and six alloys' interaction parameters lay on average 0.03 eV from those fitted to phase diagrams, usually above."}, "notes": ["The gap with spin–orbit coupling is HSE06's, less the 0.12 eV that the coupling takes from the end members' gaps in r²SCAN+rVV10, in proportion.", "The distances are means over each shared site's 4 nearest atoms.", "The formation energy is relative to hcp Zn, hcp Cd and trigonal Se."], "values": {"band_gap_eV": 1.95, "band_gap_with_spin_orbit_eV": 1.83, "gap_type": "direct", "valence_top_at": "Γ", "conduction_bottom_at": "Γ", "bowing_at_this_x_eV": 0.43, "end_members_gaps_in_this_structure_eV": {"CdSe": 1.58, "ZnSe": 2.52}, "mixing_energy_meV_per_atom": 11.8, "interaction_parameter_eV_per_shared_site": 0.094, "formation_energy_eV_per_atom": -0.763, "density_g_per_cm3": 5.52, "volume_Å3_per_atom": 25.25, "volume_above_vegards_law_percent": -0.3, "mean_nearest_neighbour_distances_Å": {"Cd–Se": 2.63, "Zn–Se": 2.46}}, "measured": ["Measured on undoped ZnCdSe2 (alloy, F-43m): band gap 2.1 eV (experimental value quoted from Adachi's 2009 compilation)."], "structure": {"cell": {"a": 4.145, "c": 6.79}, "sites": [[{"Cd": 0.5, "Zn": 0.5}, "2b", "1/3", "2/3", 0], ["Se", "2b", "1/3", "2/3", 0.3747]], "relaxed_in": "r²SCAN+rVV10", "starting_structure": "one between the relaxed CdSe and ZnSe, both begun in the structure of CdSe, which is a measured one from the Crystallography Open Database"}, "ground_state": {"method": "r²SCAN+rVV10", "program": "dft", "energy_above_hull_meV_per_atom": 14}, "notes_on_the_results": {"notes": ["The structure is the supercell's average, in CdSe's symmetry, and the atoms lie up to 0.26 Å from its sites. A learned potential took the relaxation's first steps, and DFT finished it.", "Another structure of this formula, one built by analogy in space group I-42d, lies 10 meV per atom below the crystal. That structure has a formation energy of −0.773 eV per atom and 25.2 Å³ per atom, and is listed with 8 atoms in its primitive cell. On its own mesh of k-points, that structure's gap is 1.4 eV in r²SCAN+rVV10."]}, "run_times": {"this_property": ["r²SCAN+rVV10 single point, 6 runs (4 atoms): from 7 s (486 k-points) to 16 s (108 k-points, spin-polarised) on 4 vCPUs, summing to 60 s.", "r²SCAN+rVV10 relaxation, 2 runs (4 atoms, 4 steps): 10 s (144 k-points) and 16 s (108 k-points) on 4 vCPUs.", "r²SCAN+rVV10 relaxation (88 atoms, 2×2×2 k-mesh, 4 steps): 16 min on 16 vCPUs (Intel Xeon).", "r²SCAN+rVV10 single point with band energies, 6 runs (4 atoms): from 3 s (144 k-points, bands at 3 k-points) to 8 s (108 k-points, bands at 64 k-points) on 4 vCPUs, summing to 33 s.", "r²SCAN+rVV10 single point with band energies (88 atoms, 1 k-point, bands at 1 k-point): 3.2 min on 16 vCPUs (AMD EPYC).", "The learned potential PET-MAD, first guess at the structure, which DFT may not use (4 atoms): 12 s on 4 vCPUs (Intel Xeon).", "The learned potential PET-MAD, relaxations of the shaken end members, with the choice of their supercell (88 atoms): 26 s on 4 vCPUs (Intel Xeon).", "HSE06 single point with band energies, 4 runs (4 atoms, bands at 1 k-point): from 18 s (196 k-points) to 43 s (22 k-points) on 16 vCPUs (AMD EPYC), summing to 1.8 min.", "icet and the learned potential PET-MAD, search for a special quasirandom structure, and its relaxation to start DFT from (88 atoms): 36 s on 4 vCPUs (Intel Xeon).", "r²SCAN+rVV10+SOC single point with band energies, 2 runs (4 atoms, 22 k-points, bands at 1 k-point): 12 to 15 s each on 4 vCPUs (AMD EPYC).", "HSE06 single point with unfolded bands (88 atoms, 1 k-point, bands at 1 k-point): 9.9 min on 32 vCPUs (AMD EPYC).", "Together these used 11 vCPU-hours.", "Its runs, timed or not, include those on its pure end members."]}}